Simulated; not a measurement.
{"formula": "Zr6Al2S", "space_group": "P2_1/c", "property": "Bader charges", "method": {"name": "r²SCAN, with Bader's analysis of the density", "program": "our DFT code", "known_error": "In our tests on over 100 crystals, our DFT code's and VASP's mean charges of an element differed by 0.01 e in the median, and by about 0.3 e at most, in perchlorates, where our DFT code's match a calculation with all the electrons."}, "notes": ["Sites are numbered by element in the order of the structure's list, and are given only where an element's atoms differ by 0.05 e or more.", "A Bader charge is not an oxidation state: in a salt it's usually smaller, and in an alloy it also counts how the atoms share the space.", "Our own script averages the atoms' charges, and gives any maximum of the density on a bond between two like atoms of a non-metal or metalloid to those atoms.", "Electrons between the atoms, as in an electride, count as an atom's unless the density has a maximum there."], "structure": {"cell": {"a": 5.852, "b": 7.263, "c": 10.691, "beta": 123.24}, "sites": [["Zr", "4e", 0.0959, 0.1776, 0.4504], ["Zr", "4e", 0.3134, 0.679, 0.4522], ["Zr", "4e", 0.3947, 0.0267, 0.2736], ["Al", "4e", 0.1696, 0.1168, 0.7488], ["S", "2a", 0, 0, 0]], "relaxed_in": "r²SCAN", "starting_structure": "a calculated one from the Alexandria database"}, "values": {"mean_charges_e": {"Zr": 0.84, "Al": -1.63, "S": -1.77}, "charges_of_unlike_sites_e": {"Zr1": 0.76, "Zr2": 0.82, "Zr3": 0.94}, "mean_basin_volumes_Å3": {"Zr": 19.8, "Al": 25.4, "S": 20.6}}, "ground_state": {"method": "r²SCAN", "program": "our DFT code", "energy_above_hull_meV_per_atom": 101, "magnetic_order": "none"}, "run_times": {"this_property": ["Our DFT code, r²SCAN single point with Bader charges (18 atoms, 252 k-points): 27 s on 16 vCPUs (Intel Xeon)."]}}